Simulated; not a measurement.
{"formula": "Ba6Sr2RhPd", "space_group": "Fm-3m", "property": "electric field gradients and quadrupole couplings", "method": {"name": "r²SCAN", "program": "dft", "known_error": "In our tests on 74 crystals, 83 quadrupole couplings of various elements lay typically 10% from the measured ones, and within 25% four times in five, though small ones can be far off."}, "notes": ["The gradients are for atoms at rest. Vzz is the tensor's principal value of largest size. A coupling is the size of eQVzz/h, for the isotope's tabulated quadrupole moment Q (Stone, IAEA, INDC(NDS)-0833, 2021)."], "values": {"sites": {"Ba": {"Vzz_1e21_V_per_m2": -6.45, "asymmetry": 0.0, "Vzz_axis": "along ⟨100⟩ (along its bonds to Pd and Rh)", "isotope": "137Ba", "quadrupole_coupling_size_MHz": 36.8, "highest_NQR_line_MHz": 18.4}, "Sr": {"Vzz_1e21_V_per_m2": 0.0}, "Rh": {"Vzz_1e21_V_per_m2": 0.0}, "Pd": {"Vzz_1e21_V_per_m2": 0.0}}}, "structure": {"cell": {"a": 12.64}, "sites": [["Ba", "24e", 0.2451, 0, 0], ["Sr", "8c", 0.25, 0.25, 0.25], ["Rh", "4a", 0, 0, 0], ["Pd", "4b", 0.5, 0.5, 0.5]], "relaxed_in": "r²SCAN", "starting_structure": "a calculated one from the Alexandria database"}, "ground_state": {"method": "r²SCAN", "program": "dft", "energy_above_hull_meV_per_atom": 53, "magnetic_order": "none"}, "notes_on_the_results": {"notes": ["Among the atoms of Ba, Vzz lies along 3 different directions."]}, "run_times": {"this_property": ["r²SCAN single point with electric field gradients (10 atoms, 9×9×9 k-mesh): 12 s on 16 vCPUs (AMD EPYC).", "r²SCAN single point with electric field gradients (10 atoms, 7×7×7 k-mesh): 28 s on 4 vCPUs (AMD EPYC).", "Together these used 5.1 vCPU-minutes."]}}